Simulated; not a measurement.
{"series": "CF3CHCHC(CF3)O* → CF3CCHC(CF3)O* + H*, on the clean faces of conductors", "what_changes": "the face", "about": "These values are gathered from the members' own records, and the series may have further members that aren't given here. A pair of members is compared in the methods that have both. The methods disagree on it if two put it in opposite orders, each by more than any stated margin, and it's otherwise too close to tell if one is within that margin. Signs are counted likewise. A percentage is null where the mean size is within the margin. Agreement between methods doesn't show that they're right.", "quantities": [{"quantity": "the reaction's energy, in eV", "methods_and_checks": ["Plane-wave PAW DFT. rev-vdW-DF2 made the structures and vibrations, from starts that learned potentials proposed, and r²SCAN+rVV10, optB88-vdW and RPBE are single points on those structures. optB88-vdW is close kin to rev-vdW-DF2, so their agreement shows little, and RPBE has no dispersion, so it binds large fragments too weakly. A star marks what is adsorbed. Each fragment is alone in its cell on a clean face, where a film that grows is crowded and rough. Energies are electronic, with no zero-point energy unless they say so. Against 9 binding energies of H, O and small molecules on Ru, Rh and Ir, derived from measurements, the mean absolute error was 0.33 eV (29% of the mean size) in rev-vdW-DF2, 0.49 (43%) in r²SCAN+rVV10, 0.33 (29%) in optB88-vdW and 0.29 (25%) in RPBE. In rev-vdW-DF2, all of them were too strong. RPBE's error is mostly that of NH₃ and two alkanes, which it binds too weakly or not at all. In rev-vdW-DF2, 7 differences between them of over 0.2 eV (0.61 on average) were 25% off, and 100% had the right sign. So rev-vdW-DF2 missed our pass mark (0.2 eV and 25%, with differences under 50% off and 85% right in sign). Trends between faces are barely tested. No measured case had a halogen, a precursor or a large ligand, or was on Mo or a compound."], "members": [{"member": "θ-CuAl₂(001)", "note": "CF3CCHC(CF3)O* moves an atom of the slab by 0.78 Å, so it doesn't simply lie on the face as that was cut.", "rev-vdW-DF2": 0.71, "r²SCAN+rVV10": 0.77, "optB88-vdW": 0.64, "RPBE": 0.64}, {"member": "θ-CuAl₂(101)", "note": "CF3CHCHC(CF3)O* moves an atom of the slab by 0.97 Å, so it doesn't simply lie on the face as that was cut.", "rev-vdW-DF2": 0.19, "r²SCAN+rVV10": 0.2, "optB88-vdW": 0.18, "RPBE": 0.44}], "agreement": {"margin": 0.05, "all methods but RPBE": {"on_each_member's_sign": {"agree": 2, "disagree": 0}, "on_each_pair's_order": {"agree": 1, "disagree": 0}}, "all methods": {"on_each_member's_sign": {"agree": 2, "disagree": 0}, "on_each_pair's_order": {"agree": 1, "disagree": 0}}, "r²SCAN+rVV10 against rev-vdW-DF2": {"on_each_member's_sign": {"agree": 2, "disagree": 0}, "on_each_pair's_order": {"agree": 1, "disagree": 0}, "mean_difference": 0.035, "mean_absolute_difference_as_percent_of_the_mean_size": 7.8, "mean_absolute_difference_in_changes_between_members_as_percent_of_their_mean_size": 9.6}, "optB88-vdW against rev-vdW-DF2": {"on_each_member's_sign": {"agree": 2, "disagree": 0}, "on_each_pair's_order": {"agree": 1, "disagree": 0}, "mean_difference": -0.04, "mean_absolute_difference_as_percent_of_the_mean_size": 8.9, "mean_absolute_difference_in_changes_between_members_as_percent_of_their_mean_size": 11.5}, "RPBE against rev-vdW-DF2": {"on_each_member's_sign": {"agree": 2, "disagree": 0}, "on_each_pair's_order": {"agree": 1, "disagree": 0}, "mean_difference": 0.09, "mean_absolute_difference_as_percent_of_the_mean_size": 35.6, "mean_absolute_difference_in_changes_between_members_as_percent_of_their_mean_size": 61.5}}}, {"quantity": "the barrier, as the rise from the reactants to the highest of them, the top and the products, in eV", "methods_and_checks": ["Plane-wave PAW DFT. rev-vdW-DF2 made the structures and vibrations, from starts that learned potentials proposed, and r²SCAN+rVV10, optB88-vdW and RPBE are single points on those structures. optB88-vdW is close kin to rev-vdW-DF2, so their agreement shows little, and RPBE has no dispersion, so it binds large fragments too weakly. A star marks what is adsorbed. Each fragment is alone in its cell on a clean face, where a film that grows is crowded and rough. Energies are electronic, with no zero-point energy unless they say so. Against 15 barriers of small molecules on Ru, Rh, Ir and NiAl, derived from measurements (three are those of functionals that match molecular beams, one of them RPBE), the mean absolute error was 0.41 eV (46% of the mean size) in rev-vdW-DF2, 0.50 (55%) in r²SCAN+rVV10, 0.35 (39%) in optB88-vdW and 0.16 (18%) in RPBE. On average rev-vdW-DF2 put the 7 from the gas 0.56 eV (77%) too low, the 5 splittings on the surface 0.29 eV (31%) too low and the 3 recombinations 0.28 eV (22%) too high. In rev-vdW-DF2, 29 differences between them of over 0.2 eV (0.87 on average) were 58% off, and 86% had the right sign. So rev-vdW-DF2 missed our pass mark (0.2 eV and 25%, with differences under 50% off and 85% right in sign). RPBE met it. Trends between faces are barely tested. No measured case had a halogen, a precursor or a large ligand, or was on Mo or a silicide."], "members": [{"member": "θ-CuAl₂(001)", "note": "CF3CCHC(CF3)O* moves an atom of the slab by 0.78 Å, so it doesn't simply lie on the face as that was cut.", "rev-vdW-DF2": 1.45, "r²SCAN+rVV10": 1.52, "optB88-vdW": 1.47, "RPBE": 1.47}, {"member": "θ-CuAl₂(101)", "note": "CF3CHCHC(CF3)O* moves an atom of the slab by 0.97 Å, so it doesn't simply lie on the face as that was cut.", "rev-vdW-DF2": 1.32, "r²SCAN+rVV10": 1.42, "optB88-vdW": 1.38, "RPBE": 1.53}], "agreement": {"margin": 0.05, "all methods but RPBE": {"on_each_member's_sign": {"agree": 2, "disagree": 0}, "on_each_pair's_order": {"agree": 1, "disagree": 0}}, "all methods": {"on_each_member's_sign": {"agree": 2, "disagree": 0}, "on_each_pair's_order": {"agree": 0, "disagree": 1}}, "r²SCAN+rVV10 against rev-vdW-DF2": {"on_each_member's_sign": {"agree": 2, "disagree": 0}, "on_each_pair's_order": {"agree": 1, "disagree": 0}, "mean_difference": 0.085, "mean_absolute_difference_as_percent_of_the_mean_size": 6.1, "mean_absolute_difference_in_changes_between_members_as_percent_of_their_mean_size": 23.1}, "optB88-vdW against rev-vdW-DF2": {"on_each_member's_sign": {"agree": 2, "disagree": 0}, "on_each_pair's_order": {"agree": 1, "disagree": 0}, "mean_difference": 0.04, "mean_absolute_difference_as_percent_of_the_mean_size": 2.9, "mean_absolute_difference_in_changes_between_members_as_percent_of_their_mean_size": 30.8}, "RPBE against rev-vdW-DF2": {"on_each_member's_sign": {"agree": 2, "disagree": 0}, "on_each_pair's_order": {"agree": 0, "disagree": 1}, "mean_difference": 0.115, "mean_absolute_difference_as_percent_of_the_mean_size": 8.3, "mean_absolute_difference_in_changes_between_members_as_percent_of_their_mean_size": 146.2}}}]}